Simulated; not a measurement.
{"formula": "LaScIr2Al", "space_group": "I-4m2", "property": "relaxed structure and formation energy", "method": {"name": "r²SCAN", "program": "our DFT code", "known_error": "On alloys and other crystals with few anions or none in our tests, it missed measured formation enthalpies by 0.05 eV per atom and volumes by 1.5% on average. Its competing phases and elements may have used any of our builds. Put on one zero, their energies agreed within 0.13 meV per atom in nine of ten, but about one magnetic run in fifty ended in another state."}, "notes": ["A learned potential took the relaxation's first steps, and DFT finished it. No distortion of lower symmetry was looked for, except any that an order of spins or orbitals brings, so the crystal may be unstable against one.", "The values with spin–orbit coupling rest on a further run, with no atom moved. All the others leave it out. In our tests on six compounds, our DFT code and VASP differed by 0.01 eV per atom on average in the coupling's effect on the formation energy.", "The hull is built from a list of measured and predicted phases of these elements, in the same method. Most of those were relaxed by a learned potential and then loosely by DFT, which in a few left the potential's cell as it was.", "In our tests the cohesive energies of 22 transition metals missed by 0.4 eV per atom on average, and a compound carries its elements' errors in proportion.", "The states at the Fermi level are averaged over about 0.1 eV.", "The formation energy is relative to double hcp La, hcp Sc (ferromagnetic in r²SCAN, unlike the real metal; the moments lower that metal by about 40 meV per Sc atom), fcc Ir and fcc Al.", "Our list of phases has no other structure of this formula, so none was compared."], "structure": {"cell": {"a": 4.162, "c": 11.729}, "sites": [["La", "2a", 0, 0, 0], ["Sc", "2c", 0, 0.5, 0.25], ["Ir", "4e", 0, 0, 0.3864], ["Al", "2d", 0, 0.5, 0.75]], "relaxed_in": "r²SCAN", "before_relaxation": {"source": "a calculated one from the Alexandria database", "space_group": "I-4m2", "cell": {"a": 4.176, "c": 11.78}, "sites": [["La", "2a", 0, 0, 0], ["Sc", "2c", 0, 0.5, 0.25], ["Ir", "4e", 0, 0, 0.3865], ["Al", "2d", 0, 0.5, 0.75]]}}, "values": {"formation_energy_eV_per_atom": -0.938, "energy_above_hull_meV_per_atom": 44, "cohesive_energy_eV_per_atom": 6.1, "band_gap_eV": 0.0, "states_at_fermi_level_per_eV_per_atom": 0.61, "unenhanced_sommerfeld_coefficient_mJ_per_K2_per_mol_of_atoms": 1.44, "density_g_per_cm3": 9.73, "volume_Å3_per_atom": 20.32, "magnetic_order": "none", "formation_energy_with_spin_orbit_eV_per_atom": -0.921, "band_gap_with_spin_orbit_eV": 0.0, "states_at_fermi_level_with_spin_orbit_per_eV_per_atom": 0.61, "dimensions_of_bonding": 3, "is_polar": false, "nearest_neighbours_Å": {"Ir–Al": 2.63, "Sc–Ir": 2.63, "La–Ir": 3.23}, "neighbours": {"La": "8 Ir at 3.23 Å, 4 Sc at 3.60 Å and 4 Al at 3.60 Å", "Sc": "4 Ir at 2.63 Å, 4 Al at 2.94 Å and 4 La at 3.60 Å [distorted cuboctahedron]", "Ir": "2 Sc at 2.63 Å, 2 Al at 2.63 Å, 1 Ir at 2.66 Å and 4 La at 3.23 Å", "Al": "4 Ir at 2.63 Å, 4 Sc at 2.94 Å and 4 La at 3.60 Å [distorted cuboctahedron]"}, "lowest_mixture_of_other_formulas": [{"formula": "LaIrAl", "space_group": "Pnma", "share_of_atoms": 0.6, "formation_energy_eV_per_atom": -0.888, "structure_is_by_analogy": true}, {"formula": "ScIr", "space_group": "Pm-3m", "share_of_atoms": 0.4, "formation_energy_eV_per_atom": -1.122, "structure_is_from": "the Materials Project"}], "energy_above_that_mixture_meV_per_atom": 44}, "notes_on_the_results": {"notes": ["No lower state came from starting with parallel spins."]}, "run_times": {"relaxation_and_ground_state": ["The learned potential PET-MAD, first guess at the structure, which DFT may not use (5 atoms): 12 s on 4 vCPUs (AMD EPYC).", "Our DFT code, r²SCAN single point, 5 runs (5 atoms): from 7 s (288 k-points, light settings) to 15 s (864 k-points) on 4 vCPUs (AMD EPYC), summing to 60 s.", "Our DFT code, r²SCAN relaxation (5 atoms, 400 k-points, 5 steps): 11 s on 4 vCPUs (AMD EPYC).", "Our DFT code, r²SCAN single point with band energies (5 atoms, 512 k-points, bands at 187 k-points): 20 s on 4 vCPUs (AMD EPYC).", "Our DFT code, r²SCAN single point with density of states (5 atoms, 243 k-points, 1,944-point k-mesh for the density of states): 16 s on 4 vCPUs (AMD EPYC).", "Our DFT code, r²SCAN+SOC single point with density of states (5 atoms, 243 k-points, 1,944-point k-mesh for the density of states): 15 s on 16 vCPUs (AMD EPYC).", "Together these used 12 vCPU-minutes."]}}